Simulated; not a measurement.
{"film": "amorphous In–Ga–Zn oxide (In:Ga:Zn = 2:1:1)", "defect": "an oxygen vacancy", "series": "Oxygen vacancies in amorphous In–Ga–Zn oxide (In:Ga:Zn = 2:1:1), from site to site", "method": "Plane-wave PAW DFT in our DFT code, at the one k-point (¼, ¼, ¼) and at the film's own fixed lattice. r²SCAN found the structures, with the middle of a smooth cutoff at 330 eV in the searches and then at 540 eV. HSE06, DD-PBE0 and HISS are single points at those structures, at 510 eV. DD-PBE0 has 1/ε∞ = 0.267 of exact exchange, by the film's calculated ε∞, and HISS is a double range-separated hybrid. An even number of electrons was relaxed without spin, and then tested for a lower magnetic state in r²SCAN, but in the hybrids only at saddles with a narrow gap. \"HSE06, relaxed\" is no single point, but has each structure converged again in HSE06. At each charge DFT relaxed starting structures about the site, and for a full shell that stayed there a learned potential proposed more. The lowest form at the site was taken, which needn't be the lowest in the cell. Where hops were searched, it then settled, step by step, into any lower minimum that it reaches with its electrons kept, either over less than 0.2 eV or, if that minimum is no hop away, by a way no higher than its lowest hop. Values are for the settled form unless they say otherwise. A vacancy lies at that O site of the perfect film which is left over when all O are matched to those by the least movement, so it can move while trapped electrons stay on some of the same metals. An ionised one often settles at another site, and its main level then includes that move. Annealing, which wasn't done, would let an ionised one find lower sites and the glass close up further about it, and so raise its levels. A formation energy has the Fermi level at the conduction edge, counts O from ½O₂ and H from ½H₂ at rest, and has Kumagai and Oba's correction for a charge's images. A level (q/q′) is the Fermi level at which those charges tie. Levels are counted from the same method's conduction edge in the perfect cell, with its atoms at rest, so a negative one is in the gap and a positive one in the band. That edge is at Γ, from a 2×2×2 mesh. Electrons that spread over more than a quarter of the atoms are the band's, and give no value. Atoms' shares and charges, lengths and harmonic wavenumbers are r²SCAN's. A free energy adds the ideal gas and three modes for each atom that comes or goes, and no other change in the film's vibrations or edges. To see whether the glass itself had relaxed, each full shell's form was undone, with any missing O put back in the best of up to 25 holes. A form one hop away wasn't, and may include such a gain. It's the end of one of the lowest few hops, and others may end lower. In, Ga and Zn count as bonded to O within 2.65, 2.35 and 2.5 Å, and to H within 2.45, 2.2 and 2.25. A bond to O is broken or made if it passes that by 0.15 Å on both sides. Coordinates are in Å from the O, the vacant site, the H or the middle of two H.", "film's_making": "The film is modelled by 8 cubic, periodic and stoichiometric cells of 171 atoms, with no surface and no hydrogen of their own. A learned potential cooled each from a melt, at 10 K/ps from 1,900 to 700 K, at no pressure. r²SCAN relaxed the cells to zero pressure, though a cube keeps a shear stress of about 1 GPa, and aged them: it put a vacancy (neutral, and +2) or a proton at each O, or a hydride beside each metal atom, relaxed, undid that and relaxed again, and kept any form that was over 0.04 eV lower with no O–O or metal–metal bond. A wider search can still find lower ones. A sputtered or ALD film isn't made so, and its structure may differ.", "known_errors": "At 34 sites r²SCAN's search was repeated with twice the effort and another seed. Of their 60 forms, 49 kept their energy within 0.05 eV. Seven came out lower, by up to 0.4 eV (about 30% of r²SCAN's gap), and four higher, by up to 0.75. Forms in five compositions were relaxed again in cells eight times as large, in r²SCAN at the lower cutoff and with no new search. Some bare vacancies then gave their electrons to the band, and fell by 0.4 to 1.5 eV (30% of r²SCAN's gap or more), so the small cell can hold forms that a film wouldn't. They were all three neutral ones whose filled level lay within 0.3 eV of the conduction edge, three of 13 from there to 0.7, and seven of nine at +1 within 0.6, but none of 13 deeper forms. With electrons kept at the defect, 39 levels moved by 0.05 eV (root mean square; 4% of that gap), and 81 formation energies by 0.06, but 20 others, in which more than five atoms move over 0.5 Å, by 0.18 (15%). At the same structures, 16 r²SCAN levels differed in VASP by 0.04 eV, and 40 formation energies by 0.07 (root mean squares; 3 and 5% of the gap). From each method's conduction edge, 29 levels lay on average 0.57 eV higher in r²SCAN than in the RPA with G₀W₀'s edge, and 0.40 higher in HSE06 (19 and 14% of G₀W₀'s gap). DD-PBE0's and HISS's differed from the RPA's by 2 and 5% of it (root mean squares), though their gaps are 17% wider. Where the ionised vacancy barely stays at its site, how far it settles depends on the search. ", "lab_check": "We found no measured thermodynamic level or formation energy of this defect in an amorphous film, so those and their trends with composition are unchecked. In crystalline ZnO, each method makes the vacancy deep, with no stable +1 charge, as is observed. Its filled level's depth there was 32% (1.0 eV) less than its absorption peak's energy in HSE06, which misses our bar of 0.8 eV, and 9 to 11% less in DD-PBE0 and HISS. With no bar set, 53 neutral vacancies' filled levels in amorphous InGaZnO₄ were compared with the mean optical depths of states in two sorts of transistor, which were put down to vacancies only by comparison with DFT. On average HSE06's were 17 and 31% too shallow, DD-PBE0's 36 and 13% too deep, and HISS's within 15%. HSE06's gap of amorphous InGaZnO₄ is 21% under measured ones, and DD-PBE0's and HISS's are 8 to 9% over.", "cell": {"atoms": "In36 Ga18 Zn18 O99", "side_Å": 13.19, "film's_density_g/cm³": 6.1}, "site": "cell 5, site 146 (InGaZn), an O that was chosen at random, apart from its cell's others", "that_O_in_the_perfect_film": {"its_metals_(and_how_many_O_each_has)": "Ga at 1.79 Å (4 O), Zn at 1.93 Å (5 O), In at 2.08 Å (6 O)", "Bader_charge_e": -1.3, "electron's_potential_energy_over_the_mean_at_O_eV": 0.4, "atoms_within_3.5_Å_xyz": "O 0.00 0.00 0.00; Ga -0.89 -1.36 0.75; Zn 1.88 0.23 0.39; In -0.71 1.79 -0.78; O 1.54 2.22 -0.19; O 1.90 -1.97 0.59; O -2.71 -0.98 0.75; O -0.38 -1.79 2.45; O -0.88 -2.91 -0.32; O -0.86 2.85 1.01; O -2.40 0.92 -1.92; O 0.28 2.18 -2.66"}, "cell's_gap_eV": {"r²SCAN": 1.26, "HSE06": 2.34, "DD-PBE0": 3.2, "HISS": 3.25, "HSE06, relaxed": 2.39}, "calculated_static_permittivity_in_the_correction": 13.8, "charges": [{"charge": "+2", "starting_structures": "25, of which 3 went to another place or bonding", "film's_change": {"furthest_move": "O by 0.69 Å", "move_over_0.5_Å": "1 O", "bonds_broken": "1 In–O", "bonds_made": "1 Ga–O"}, "atoms_within_3.5_Å_xyz": "Ga -0.70 -1.73 0.90; Zn 2.02 0.25 0.50; O 1.26 -1.71 0.60; In -0.79 1.95 -0.86; O 1.42 1.92 -0.26; O -2.35 -0.91 0.66; O -0.77 2.64 1.06; O -2.34 0.93 -1.94; O -0.46 -1.78 2.68; O -0.90 -3.12 -0.31; O 0.28 2.14 -2.70", "formation_energy_eV": {"r²SCAN": 3.62, "HSE06": 3.9, "DD-PBE0": 4.69, "HISS": 5.09, "HSE06, relaxed": 3.94}, "of_which_the_images'_correction_in_r²SCAN_eV": 0.45, "a_lower_form_one_hop_away": {"hop": "the vacancy moves", "barrier_in_r²SCAN_eV": 0.45, "formation_energy_eV": {"r²SCAN": 1.81, "HSE06": 2.07, "DD-PBE0": 2.85, "HISS": 3.22, "HSE06, relaxed": 2.13}}}, {"charge": "+1", "starting_structures": "3, of which 3 gave electrons to the conduction band", "no_form": "r²SCAN found none here, and the hybrids weren't tried."}, {"charge": "0", "starting_structures": "24, of which 1 gave electrons to the conduction band", "trapped_electrons": {"of_the_highest_filled_level": "Ga with 3 O has 23% (and gains 0.77 e), In with 5 O has 12% (and gains 0.38 e)", "closest_of_those_metals": "Ga–In at 2.87 Å, against 3.51 in the perfect film"}, "film's_change": {"furthest_move": "Ga by 0.38 Å"}, "atoms_within_3.5_Å_xyz": "Ga -0.79 -1.02 0.61; In -0.70 1.53 -0.72; Zn 1.96 0.18 0.46; O 1.55 2.02 -0.16; O 1.81 -1.86 0.58; O -0.86 -2.69 -0.41; O -0.41 -1.63 2.35; O -2.69 -0.91 0.74; O -0.79 2.74 1.01; O -2.42 0.86 -1.98; O 0.29 2.13 -2.58", "trapped_electrons'_Kohn–Sham_level_eV": {"r²SCAN": -0.6, "HSE06": -1.2, "DD-PBE0": -1.98, "HISS": -1.71, "HSE06, relaxed": -1.26}, "formation_energy_eV": {"r²SCAN": 3.73, "HSE06": 3.6, "DD-PBE0": 3.66, "HISS": 4.13, "HSE06, relaxed": 3.6}, "a_lower_form_one_hop_away": {"hop": "the vacancy moves", "barrier_in_r²SCAN_eV": 2.31, "formation_energy_eV": {"r²SCAN": 3.62, "HSE06": 3.41, "DD-PBE0": 3.46, "HISS": 3.86, "HSE06, relaxed": 3.41}}}], "level_(+2/0)_from_the_conduction_edge_eV": {"r²SCAN": 0.06, "HSE06": -0.15, "DD-PBE0": -0.52, "HISS": -0.48, "HSE06, relaxed": -0.17}, "that_level_with_the_lower_forms_one_hop_away_eV": {"r²SCAN": 0.9, "HSE06": 0.67, "DD-PBE0": 0.3, "HISS": 0.32, "HSE06, relaxed": 0.64}, "stable_charge_at_the_conduction_edge,_before_any_hop": {"r²SCAN": "+2", "HSE06": "0", "DD-PBE0": "0", "HISS": "0", "HSE06, relaxed": "0"}, "those_methods_agree_on_it": false, "notes": ["In HSE06, DD-PBE0, HISS and relaxed HSE06, the other charge is the stable one after that hop."], "note_on_the_runs": "A run of rough relaxations has up to four, with the time of all and the steps of the longest.", "run_times": ["rough r²SCAN relaxations of a search, in our DFT code, 20 runs (170 to 171 atoms): 40 to 435 s each on 8 vCPUs (AMD EPYC).", "relaxations with a learned potential, and not DFT, 2 runs (170 atoms): 7 s each on one shared H100.", "r²SCAN relaxation and single point, in our DFT code, 3 runs (170 to 171 atoms): 189 to 288 s each on 8 vCPUs (AMD EPYC, Intel Xeon).", "single points in HSE06, DD-PBE0, HISS, with the search for lower states, in our DFT code, 2 runs (170 atoms): 49 to 53 s each on one H200.", "HSE06 relaxation and single point, in our DFT code, 3 runs (170 to 171 atoms): 23 to 28 s each on one H200.", "the molecule O₂ in each method, in our DFT code (2 atoms): 291 s on 8 vCPUs (AMD EPYC).", "r²SCAN force constants by finite differences, in our DFT code (171 atoms): 255 s on 8 vCPUs (AMD EPYC).", "single points in HSE06, DD-PBE0, HISS, with the search for lower states, in our DFT code (171 atoms): 45 s on one H100.", "single points in r²SCAN, HSE06, DD-PBE0, HISS, with the search for lower states, in our DFT code (171 atoms): 144 s on one H200.", "single points in HSE06, with the search for lower states, in our DFT code (171 atoms): 37 s on one H200."]}